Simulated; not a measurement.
{"step": "Ta(NH)Cl* → TaNCl* + H*", "face": "ε-TaN(10-11)", "about": "Part of a network of reactions for the thermal atomic layer deposition of TaN on itself. The slab was cut from the crystal at rev-vdW-DF2's lattice (a = 5.210, c = 2.913 Å), and is 9.2 Å thick, with its lowest 58% of atoms held and N outermost. In rev-vdW-DF2 it had the lowest surface energy of 12 endings with the film's own formula, of 4 low-index faces that aren't polar, each in its smallest cell. In rev-vdW-DF2's tests of this slab with Cl, CO and an adatom, a finer k-mesh than the energies' moved an energy of adsorption by up to 0.02 eV (0.7%), a wider cell (where the site was the same) by 0.006 eV (0.3%), and more held layers by 0.03 eV (1.1%), where the percentages are of those energies' mean size. Vibrations are taken on a rigid slab, so by the reduced mass the stretch of a bond to one of its N, other than H's, can be a quarter or more too low. The film is taken to be this form of the crystal, though it may grow in another, or be amorphous.", "method": "Plane-wave PAW DFT in our DFT code. rev-vdW-DF2 made the structures and vibrations, from starts that learned potentials proposed, and r²SCAN+rVV10, optB88-vdW and RPBE are single points on those structures. optB88-vdW is close kin to rev-vdW-DF2, so their agreement shows little, and RPBE has no dispersion, so it binds large fragments too weakly. A star marks what is adsorbed. Each fragment is alone in its cell on a clean face, where a film that grows is crowded and rough. Energies are electronic, with no zero-point energy unless they say so. The slab is Ta48N48, with its lowest 56 atoms held, in a cell of 1.12 nm² by 25 Å, with a dipole correction. Its k-mesh is 2×2 shifted for structures and 3×3 shifted for energies, which are extrapolated from a Gaussian smearing of 0.2 eV. Each energy had a search for lower electronic states. rev-vdW-DF2's also tested for a magnet, and the other methods have spin only where it found one. Wavenumbers are with the slab held still, so by the reduced mass the stretch of a bond to one of its atoms is too low, by up to about half where that atom is much the lighter. Reactants and products are each at their lowest found, and apart, from runs that aren't among those timed here. Atoms count as bonded within 1.22 times the sum of their covalent radii plus 0.1 Å, and hollows of different stacking aren't told apart.", "search": "The learned potential PET-MAD began 18 scans and 40 guesses with the bonds half made, and refined the lowest, which it also tried at 24 other places. Another learned potential climbed from 32 copies of the lowest tops. DFT tried 2 of the lowest paths, and a lower one may exist. Moves between sites and conformers are taken to be faster than the step. One calculator jumped between all these structures, which is the likely cause of any warning on its trajectory's energy.", "known_errors": ["Against 15 barriers of small molecules on Ru, Rh, Ir and NiAl, derived from measurements (three are those of functionals that match molecular beams, one of them RPBE), the mean absolute error was 0.41 eV (46% of the mean size) in rev-vdW-DF2, 0.50 (55%) in r²SCAN+rVV10, 0.35 (39%) in optB88-vdW and 0.16 (18%) in RPBE. On average rev-vdW-DF2 put the 7 from the gas 0.56 eV (77%) too low, the 5 splittings on the surface 0.29 eV (31%) too low and the 3 recombinations 0.28 eV (22%) too high. In rev-vdW-DF2, 29 differences between them of over 0.2 eV (0.87 on average) were 58% off, and 86% had the right sign. So rev-vdW-DF2 missed our pass mark (0.2 eV and 25%, with differences under 50% off and 85% right in sign). RPBE met it. Trends between faces are barely tested. No measured case had a halogen, a precursor or a large ligand, or was on Mo or a silicide.", "In all 26 whole reactions that were checked against tabulated enthalpies (of metal halides, carbonyls and RuO₄), all four methods put the way from the gaseous precursor to the film too far uphill, by a mean 1.6 to 1.9 eV a molecule (47% to 57% of the mean size). Their spread doesn't show this error, and how it's shared among the steps is unknown.", "A random 162 steps were searched again on PET-MAD alone, about three times as hard and from another seed. In rev-vdW-DF2 its top was over 0.1 eV lower (about 14% of a typical barrier) in 24, and that much higher in 11. Only 10 of the lower ones were converged saddles that lead to the products, and those were at most 0.5 eV lower.", "As a test of the program alone, VASP made r²SCAN+rVV10 single points on the same structures for 1099 steps of smaller fragments without spin. Its barriers differed from our DFT code's by a mean 0.004 eV (0.6% of their mean size), and by at most 0.03."], "outcome": "The top is a saddle that was converged on DFT's forces, with a negative curvature along its mode. DFT relaxations from its two sides gave the structures before and after it. Those could stop at 0.05 eV/Å, so either may be a shelf and no true minimum.", "top_above_the_reactants_eV": {"rev-vdW-DF2": 0.76, "r²SCAN+rVV10": 0.84, "optB88-vdW": 0.86, "RPBE": 0.95, "range": "0.19 eV, 22% of their mean size (0.10 eV without RPBE)"}, "reaction_energy_eV": {"rev-vdW-DF2": -0.71, "r²SCAN+rVV10": -0.7, "optB88-vdW": -0.67, "RPBE": -0.52, "range": "0.19 eV, 29% of their mean size (0.04 eV without RPBE)", "signs": "agree"}, "rates": {"about": "By transition-state theory, at kT/h over the highest in free energy of the top and the two sides, with no tunnelling, diffusion or count of equivalent paths. Where two fragments meet, a constant is per site, and is to be multiplied by both coverages. The adsorbate's atoms vibrate harmonically on a rigid slab, with imaginary modes and those under 50 cm⁻¹ raised to that, which understates the entropy of what is loosely bound.", "°C": [200, 300, 400], "forward": {"rev-vdW-DF2_zero_point_change_to_the_top_eV": -0.15, "rev-vdW-DF2_prefactor_over_the_top_at_300_°C_per_s": "6.0e+12", "log10_rate_constant_per_s": {"rev-vdW-DF2": [6.2, 7.4, 8.2], "r²SCAN+rVV10": [5.3, 6.6, 7.6], "optB88-vdW": [5.1, 6.5, 7.4], "RPBE": [4.2, 5.7, 6.8], "range": [2.0, 1.7, 1.4], "range_without_RPBE": [1.1, 0.9, 0.8]}}, "backward": {"rev-vdW-DF2_zero_point_change_to_the_top_eV": -0.06, "rev-vdW-DF2_prefactor_over_the_top_at_300_°C_per_s": "1.0e+13", "log10_rate_constant_per_s": {"rev-vdW-DF2": [-2.1, 0.6, 2.5], "r²SCAN+rVV10": [-2.9, -0.1, 1.9], "optB88-vdW": [-2.8, 0.0, 2.0], "RPBE": [-2.1, 0.5, 2.4], "range": [0.8, 0.7, 0.6], "range_without_RPBE": [0.8, 0.7, 0.6]}}}, "in_rev-vdW-DF2": {"apart": {"Ta(NH)Cl*": "Ta to 1 N and 4 Ta; N to 2 Ta", "TaNCl*": "Ta to 2 N and 4 Ta; N to 2 Ta", "H*": "H to 2 Ta"}, "along_the_path": {"before": {"eV_against_the_top_on_the_structures_mesh": -0.57, "parting_N3–H4_Å": 1.02, "bonded": "Ta to 2 N and 4 Ta; N to 2 Ta"}, "top": {"eV_against_the_top_on_the_structures_mesh": 0.0, "parting_N3–H4_Å": 1.3, "bonded": "Ta to 2 N and 4 Ta; N to 2 Ta; H to 1 Ta"}, "after": {"eV_against_the_top_on_the_structures_mesh": -1.07, "parting_N3–H4_Å": 2.37, "bonded": "Ta to 2 N and 4 Ta; N to 2 Ta; H to 2 Ta"}}, "at_the_top": {"bonds_to_the_slab_Å": {"Ta1–N(s)": [1.98, 2.08], "Ta1–Ta(s)": [2.88, 2.98, 3.02, 3.52], "N3–Ta(s)": [2.22, 2.31], "H4–Ta(s)": [1.98]}, "own_bonds_Å": {"Ta1–Cl2": 2.31, "Ta1–N3": 1.92, "N3–H4": 1.3}, "bader_charge_e": 0.07, "bader_charges_e": {"Ta1": 2.0, "Cl2": -0.6, "N3": -1.32, "H4": -0.0}, "work_function_eV": {"clean": 4.28, "with_it": 4.59}, "d_band_centre_of_the_bonded_atoms_when_clean_eV": 0.95, "largest_move_of_a_slab_atom_Å": 0.2, "wavenumbers_cm-1": "1261i 48 56 112 161 174 337 375 418 669 917 1431", "structure_Å": "Ta1 0.00 0.00 1.05; Cl2 -0.35 0.79 3.20; N3 1.41 -1.29 0.84; H4 2.67 -1.46 0.55; Ta(s) -1.68 0.32 -1.27; Ta(s) 0.35 -2.38 -0.78; Ta(s) 0.28 2.93 -0.87; N(s) 0.40 0.89 -0.79; Ta(s) 2.53 0.21 -0.50; N(s) -1.25 -1.26 0.18"}}, "run_times": ["a search for a fragment's poses with the learned potential PET-MAD (100 atoms): 489 s on 16 vCPUs (AMD EPYC).", "a search for a step's saddles with the learned potential PET-MAD (100 atoms): 621 s on 16 vCPUs (Intel Xeon).", "rev-vdW-DF2 search for a saddle and its ends in our DFT code, with the learned potential PET-MAD choosing the steps (100 atoms): 2,007 s on 16 vCPUs (Intel Xeon).", "rev-vdW-DF2 relaxation of a slab in our DFT code (96 atoms): 72 s on 16 vCPUs (AMD EPYC).", "rev-vdW-DF2 single point on a slab in our DFT code, with a search for lower electronic states, 3 runs (96 to 100 atoms): 51 to 1,028 s each on 16 vCPUs (Intel Xeon).", "r²SCAN+rVV10 single point on a slab in our DFT code, with a search for lower electronic states, 2 runs (96 to 100 atoms): 514 to 752 s each on 16 vCPUs (Intel Xeon).", "optB88-vdW single point on a slab in our DFT code, with a search for lower electronic states, 2 runs (96 to 100 atoms): 78 to 109 s each on 16 vCPUs (AMD EPYC, Intel Xeon).", "RPBE single point on a slab in our DFT code, with a search for lower electronic states, 2 runs (96 to 100 atoms): 153 to 211 s each on 16 vCPUs (Intel Xeon).", "searches for saddles and their ends with a learned potential, and not DFT (100 atoms): 19 s on one shared H100.", "rev-vdW-DF2 force constants of an adsorbate by finite differences in our DFT code (100 atoms): 751 s on 16 vCPUs (Intel Xeon)."]}